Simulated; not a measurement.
{"formula": "C11H10N2O6", "space_group": "P-1", "property": "relaxed structure and formation energy", "method": {"name": "r²SCAN+rVV10", "program": "dft", "known_error": "On molecular and organic crystals with hydrogen in our tests, none with a Hubbard U, it put 14 formation energies 0.1 eV per atom below their measured enthalpies, and made volumes 5% too small, on average. Its competing phases and elements may have used any of our builds. Put on one zero, their energies agreed within 0.13 meV per atom in nine of ten, but about one magnetic run in fifty ended in another state."}, "notes": ["The hull is built from a list of measured and predicted phases of these elements, in the same method. Most of those were relaxed by a learned potential and then loosely by DFT, which in a few left the potential's cell as it was.", "The formation energy leaves out zero-point energy, which matters with so much hydrogen.", "The cohesive energy is relative to free atoms, and not to free molecules.", "An organic compound can lie far above the hull and still keep, since its bonds change only over high barriers.", "The groups are judged by their atoms' distances, and leave out bonds to metals.", "A label such as C1 counts that element's sites, in the structure's order.", "The formation energy is relative to graphite, H₂ molecules, O₂ molecules and N₂ molecules.", "Our list of phases has no other structure of this formula, so none was compared.", "In a crystal of molecules, the gap in r²SCAN+rVV10 was typically 35 to 45% narrower than by G₀W₀ in our tests."], "structure": {"cell": {"a": 7.46, "b": 7.418, "c": 10.007, "alpha": 99.45, "beta": 103.43, "gamma": 94.75}, "sites": [["C", "2i", -0.0015, 0.4199, 0.2326], ["C", "2i", 0.0186, 0.3133, 0.5995], ["C", "2i", 0.0284, 0.094, 0.2133], ["C", "2i", 0.0821, 0.5491, 0.3556], ["C", "2i", 0.1347, 0.9395, 0.1704], ["C", "2i", 0.1759, 0.5667, 0.8479], ["C", "2i", 0.1955, 0.3078, 0.6809], ["C", "2i", 0.2467, 0.3007, 0.1391], ["C", "2i", 0.2755, 0.4274, 0.8061], ["C", "2i", 0.3372, 0.1338, 0.0942], ["C", "2i", 0.3484, 0.6704, 0.5399], ["H", "2i", 0.0361, 0.7863, 0.4963], ["H", "2i", 0.0389, 0.8121, 0.1351], ["H", "2i", 0.2341, 0.6681, 0.9426], ["H", "2i", 0.2415, 0.9247, 0.2627], ["H", "2i", 0.2715, 0.6858, 0.6206], ["H", "2i", 0.3666, 0.801, 0.5048], ["H", "2i", 0.4141, 0.4178, 0.8646], ["H", "2i", 0.3824, 0.1528, 0.0006], ["H", "2i", 0.4603, 0.1267, 0.178], ["H", "2i", 0.4827, 0.6265, 0.5801], ["O", "2i", 0.1003, 0.926, 0.7336], ["O", "2i", 0.2142, 0.9684, 0.059], ["O", "2i", 0.2539, 0.5274, 0.4238], ["O", "2i", 0.2548, 0.0961, 0.5055], ["O", "2i", 0.3018, 0.4552, 0.1298], ["O", "2i", 0.4465, 0.1427, 0.7101], ["N", "2i", 0.0929, 0.2674, 0.1924], ["N", "2i", 0.3062, 0.1719, 0.6289]], "relaxed_in": "r²SCAN+rVV10", "before_relaxation": {"source": "a measured one from the Crystallography Open Database", "space_group": "P-1", "cell": {"a": 7.526, "b": 7.554, "c": 10.259, "alpha": 100.46, "beta": 102.54, "gamma": 94.73}, "sites": [["C", "2i", 0.0036, 0.4205, 0.2323], ["C", "2i", 0.0178, 0.3155, 0.6032], ["C", "2i", 0.0407, 0.1001, 0.2158], ["C", "2i", 0.082, 0.5472, 0.3534], ["C", "2i", 0.148, 0.9482, 0.1724], ["C", "2i", 0.1662, 0.5671, 0.8474], ["C", "2i", 0.1899, 0.31, 0.6846], ["C", "2i", 0.2513, 0.3029, 0.1377], ["C", "2i", 0.2664, 0.4291, 0.8065], ["C", "2i", 0.3433, 0.1384, 0.0936], ["C", "2i", 0.3427, 0.666, 0.5365], ["H", "2i", 0.0302, 0.7713, 0.4793], ["H", "2i", 0.0663, 0.8316, 0.1467], ["H", "2i", 0.2149, 0.6529, 0.9303], ["H", "2i", 0.249, 0.9409, 0.2504], ["H", "2i", 0.2696, 0.6785, 0.6052], ["H", "2i", 0.3569, 0.7807, 0.5057], ["H", "2i", 0.3828, 0.4175, 0.8606], ["H", "2i", 0.3909, 0.1537, 0.0131], ["H", "2i", 0.449, 0.1309, 0.1681], ["H", "2i", 0.4639, 0.6353, 0.5764], ["O", "2i", 0.084, 0.9197, 0.7298], ["O", "2i", 0.2225, 0.9744, 0.0604], ["O", "2i", 0.251, 0.5241, 0.422], ["O", "2i", 0.2537, 0.0949, 0.5145], ["O", "2i", 0.3037, 0.4538, 0.127], ["O", "2i", 0.4336, 0.1415, 0.7165], ["N", "2i", 0.0999, 0.27, 0.1919], ["N", "2i", 0.2999, 0.1713, 0.6349]]}}, "values": {"formation_energy_eV_per_atom": -0.288, "energy_above_hull_meV_per_atom": 377, "cohesive_energy_eV_per_atom": 4.94, "band_gap_eV": 2.49, "gap_is_direct": false, "least_direct_gap_eV": 2.51, "density_g_per_cm3": 1.68, "volume_Å3_per_atom": 9.09, "magnetic_order": "none", "covalent_groups_of_non_metals_per_formula_unit": {"C11H10N2O6": 1}, "dimensions_of_bonding": 0, "is_polar": false, "nearest_neighbours_Å": {"C–H": 1.08, "C–O": 1.21, "O–N": 1.23, "C–C": 1.38, "C–N": 1.39}, "neighbours": {"C1 and C7": "2 C at 1.38 to 1.41 Å and 1 N at 1.43 to 1.46 Å", "C2, C6 and C9": "1 H at 1.08 Å and 2 C at 1.38 to 1.39 Å (C–C–C 117 to 120°)", "C3 and C8": "1 O at 1.21 Å, 1 N at 1.39 to 1.40 Å and 1 C at 1.51 Å", "C4": "1 O at 1.34 Å and 2 C at 1.39 and 1.41 Å", "C5 and C10": "2 H at 1.09 to 1.10 Å (108 to 109° apart), 1 O at 1.41 to 1.42 Å and 1 C at 1.51 Å (O–C–C 112 to 113°)", "C11": "3 H at 1.09 Å and 1 O at 1.44 Å", "H1, H2, H3, H4, H5, H6, H7, H8, H9 and H10": "1 C at 1.08 to 1.10 Å", "O1 and O5": "1 C at 1.21 Å", "O2 and O3": "2 C at 1.34 to 1.44 Å (112 to 117° apart)", "O4 and O6": "1 N at 1.23 Å", "N1": "3 C (1 at 1.39, 1 at 1.40 and 1 at 1.43 Å)", "N2": "2 O at 1.23 Å (124° apart) and 1 C at 1.46 Å"}, "lowest_mixture_of_other_formulas": [{"formula": "NH4HCO3", "space_group": "Pccn", "share_of_atoms": 0.69, "formation_energy_eV_per_atom": -0.965, "structure_is_from": "the Materials Project"}, {"formula": "C", "share_of_atoms": 0.31}], "energy_above_that_mixture_meV_per_atom": 377}, "measured": ["Measured at 150 K: a = 7.526 Å, b = 7.554 Å, c = 10.259 Å, α = 100.46°, β = 102.54° and γ = 94.73° (Bhuiyan et al., Acta Crystallographica E, 2007; COD 2212516). The relaxed volume is 5.1% smaller. In the measured cell, the relaxed fractional coordinates put every atom but H within 0.13 Å of its measured place, and every H within 0.24 Å. A measured place of H is often rough, above all where it was found with X-rays, which hardly see H and put it too near the atom that it is bonded to."], "notes_on_the_results": {"notes": ["DFT reaches this structure both by itself and after a learned potential has taken the relaxation's first steps. No distortion of lower symmetry was looked for, except any that an order of spins or orbitals brings, so the crystal may be unstable against one.", "Its volume ends 5% smaller than in the measured structure from which it began. The calculation leaves out thermal and zero-point expansion.", "The strongest bonds, judged by their lengths, form separate C₁₁H₁₀O₆N₂ groups, and the shortest contact between those is H–O at 2.23 Å. Between atoms other than H it is O–N at 2.77 Å.", "No moments survive from a start with parallel spins.", "The band gap is indirect, from the zone-boundary point k = (0, 0, 0.5) to the zone-boundary point k = (0.5, −0.5, 0). The least direct gap lies at the zone-boundary point k = (0, 0, 0.5). Here k is in the reciprocal axes of the conventional cell."]}, "run_times": {"relaxation_and_ground_state": ["The learned potential PET-MAD, first guess at the structure, which DFT may not use (58 atoms): 21 s on 4 vCPUs (Intel Xeon).", "r²SCAN+rVV10 single point, 2 runs (58 atoms, 18 k-points, spin-polarised): 17 to 19 s each on 16 vCPUs (Intel Xeon).", "r²SCAN+rVV10 relaxation, 4 runs (58 atoms): from 20 s (12 k-points, 10 steps) to 42 s (96 k-points, 2 steps) on 16 vCPUs (Intel Xeon), summing to 1.9 min.", "r²SCAN+rVV10 single point with band energies, 2 runs (58 atoms, 18 k-points): 20 s (bands at 30 k-points) and 59 s (bands at 108 k-points) on 16 vCPUs.", "Together these used 63 vCPU-minutes."]}}